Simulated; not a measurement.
{"formula": "Na2SrThO4", "space_group": "P2/m", "property": "effective masses", "method": {"name": "r²SCAN without spin–orbit coupling or phonons, as the bare bands' conductivity masses, averaged over each edge's carriers at 300 K", "program": "The DFT code and BoltzTraP2 26.3.1"}, "notes": ["A carrier's mass is the harmonic mean over directions.", "The distance to the next band is the least at one k-point, among the states within 0.1 eV of the edge.", "In reality an actinide's 5f bands are much changed by spin–orbit coupling and by correlation, which are left out, so the figures for any edge that is made of them are only a rough guide.", "Coordinates of k are in the reciprocal axes of the conventional cell.", "The remaining notes are on the crystal's structure and ground state.", "The gap in r²SCAN is typically 20 to 30% too narrow, by our tests.", "With spin–orbit coupling a gap in r²SCAN is usually too narrow, so it needn't be nearer the real one than the gap without."], "caution": "Some of these results are doubtful; see the notes after them.", "values": {"electron_mass_mₑ": 0.5, "electron_masses_by_direction_mₑ": {"along b": 0.46, "at 18° from the normal to the ab plane": 0.49, "at 18° from a": 0.55}, "electron_density_of_states_mass_mₑ": 0.49, "effective_density_of_conduction_states_at_300_K_per_cm3": 8.6e+18, "conduction_bottom_at": "Γ", "distance_to_the_next_conduction_band_eV": 0.78, "hole_mass_mₑ": 3.4, "hole_masses_by_direction_mₑ": {"along [10−1]": 1.9, "at 3° from [101]": 5.4, "along b": 5.7}, "hole_density_of_states_mass_mₑ": 4.2, "effective_density_of_valence_states_at_300_K_per_cm3": 2.2e+20, "valence_top_at": "zone-boundary point k = (0.5, 0, 0)", "distance_to_the_next_valence_band_eV": 0.32}, "structure": {"cell": {"a": 5.907, "b": 3.647, "c": 6.274, "beta": 110.28}, "sites": [["Na", "1a", 0, 0, 0], ["Na", "1f", 0, 0.5, 0.5], ["Sr", "1e", 0.5, 0.5, 0], ["Th", "1g", 0.5, 0, 0.5], ["O", "2m", 0.2819, 0, 0.7347], ["O", "2n", 0.2793, 0.5, 0.2796]], "relaxed_in": "r²SCAN", "starting_structure": "a calculated one from the Alexandria database"}, "ground_state": {"method": "r²SCAN", "program": "dft", "energy_above_hull_meV_per_atom": 48, "magnetic_order": "none"}, "notes_on_the_results": {"on_the_method": {"known_error": "We have no test on bands as narrow as its holes', whose masses depend strongly on the functional, and whose real carriers often hop as small polarons."}}, "run_times": {"this_property": ["r²SCAN single point with band energies, 2 runs (8 atoms, 80 k-points): 17 s (bands at 166 k-points) and 19 s (bands at 121 k-points) on 4 vCPUs (Intel Xeon).", "r²SCAN single point with band energies, 3 runs (8 atoms, 80 k-points): from 4 s (bands at 298 k-points) to 6 s (bands at 320 k-points) on 16 vCPUs, summing to 14 s.", "BoltzTraP2, band interpolation and Boltzmann transport (8 atoms, 4 bands, 545 irreducible k-points): 10 s on 4 vCPUs (AMD EPYC).", "Together these used 6.8 vCPU-minutes."]}}